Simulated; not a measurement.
{"formula": "Sr2Bi2Te5", "space_group": "P-3m1", "property": "lattice thermal conductivity", "of": {"temperature_K": 300}, "method": {"name": "the phonons' Boltzmann equation with three-phonon, four-phonon and isotope scattering, and wave-like tunnelling between branches, on forces from r²SCAN+rVV10", "program": "The DFT code, phono3py 4.13 and FourPhonon 1.3, with our own scripts for the force constants", "known_error": "In our test of r²SCAN+rVV10 near 300 K on 14 crystals of layers or chains, and none of molecules, it was typically a factor of 1.4 from the measured value, and mostly too high."}, "notes": ["The crystal is taken as perfectly ordered, and any mixing of its elements on one kind of site, as in a solid solution, would usually lower the conductivity, and greatly if their masses differ widely.", "The conductivity is a mean over directions, for the perfect lattice as it is at 0 K, whether or not that survives to this temperature.", "The force constants were fitted to the forces in 100 randomly displaced supercells, with Born charges found by perturbation theory with r²SCAN.", "Across weak bonds the value is the least sure: in three layered crystals, other random supercells moved it by 11 to 24%, and the ratio of the best direction to the worst by up to 37%.", "The strongest bonds set the cubic forces' share, which says little of a loosely held atom.", "The carriers' medians are weighted by the heat that each mode carries, and that of the free path needn't be the product of the other two. These medians follow whichever modes still carry the heat, so more scattering can raise them.", "The carriers' speed along a direction is only its part that way, and the figures that name no direction are of the mean.", "Branches are counted from the lowest at each wavevector.", "The phonons' mesh has 1,445 wavevectors, and a listed mode's share of the heat is that of all its equivalent wavevectors together. The modes nearest Γ also stand for the longer waves that the mesh misses, so their shares, and those of the lowest frequencies, depend on the mesh.", "Tunnelling between branches is in the conductivity, and is left out of the shares of the heat and of the medians.", "An element's sites are numbered in the order in which the structure lists them.", "Wavevectors q are in the reciprocal axes of the conventional cell.", "The vibrations are calculated without spin–orbit coupling, which can shift them with such heavy atoms.", "The remaining notes are on the crystal's structure and ground state.", "Without spin–orbit coupling, the gap in r²SCAN+rVV10 of a compound of Pb, Bi or Po can be far wider than the real one, as it is in PbTe and Bi₂Te₃.", "With spin–orbit coupling a gap in r²SCAN+rVV10 is usually too narrow, so it needn't be nearer the real one than the gap without."], "values": {"conductivity_W_per_m_K": 1.7, "conductivity_by_axis_W_per_m_K": {"a": 2.1, "b": 2.1, "c": 0.8}, "isotopically_pure_conductivity_W_per_m_K": 1.7, "conductivity_in_100_nm_grains_W_per_m_K": 1.3, "conductivity_by_axis_within_one_100_nm_grain_W_per_m_K": {"a": 1.7, "b": 1.7, "c": 0.53}, "frequency_below_which_heat_is_carried_in_100_nm_grains_cm-1": {"50%": 39, "90%": 96}, "percent_of_heat_by_the_lowest_three_branches_in_100_nm_grains": 46, "lattice_thermal_diffusivity_mm2_per_s": 1.5, "isochoric_heat_capacity_MJ_per_m3_K": 1.13, "heat_carriers": {"median_free_path_nm": 21, "median_speed_km_per_s": 1.3, "median_lifetime_ps": 14, "percent_of_heat_capacity_that_carries_half_the_heat": 2.5}, "heat_carriers_along_the_best_direction": {"median_speed_km_per_s": 1.0, "median_lifetime_ps": 13, "percent_of_heat_capacity_that_carries_half_the_heat": 1.8}, "heat_carriers_along_the_worst_direction": {"median_speed_km_per_s": 0.74, "median_lifetime_ps": 26, "percent_of_heat_capacity_that_carries_half_the_heat": 0.48}, "frequency_below_which_heat_is_carried_cm-1": {"50%": 33, "90%": 82}, "percent_of_heat_by_frequency_cm-1": {"0 to 20": 31, "20 to 40": 32, "40 to 60": 19, "60 to 80": 7, "80 to 100": 4, "100 to 120": 3, "over 120": 3}, "percent_of_heat_by_branch": {"1": 24, "2": 17, "3": 16, "4": 8, "5": 8, "6": 5, "7 to 27": 23}, "modes_that_carry_the_most_heat": [{"branch": 3, "at": "q = (1/17, 0, 0)", "equivalent_wavevectors": 6, "frequency_cm-1": 16, "speed_km_per_s": 3.3, "lifetime_ps": 39, "percent_of_heat": 3.0}, {"branch": 2, "at": "q = (0, 1/17, 1/5)", "equivalent_wavevectors": 6, "frequency_cm-1": 9, "speed_km_per_s": 1.4, "lifetime_ps": 260, "percent_of_heat": 2.8}, {"branch": 3, "at": "q = (1/17, 0, 1/5)", "equivalent_wavevectors": 6, "frequency_cm-1": 17, "speed_km_per_s": 2.6, "lifetime_ps": 64, "percent_of_heat": 2.4}, {"branch": 1, "at": "q = (1/17, 0, 0)", "equivalent_wavevectors": 6, "frequency_cm-1": 9, "speed_km_per_s": 2.1, "lifetime_ps": 67, "percent_of_heat": 2.0}, {"branch": 2, "at": "q = (1/17, 0, 0)", "equivalent_wavevectors": 6, "frequency_cm-1": 9, "speed_km_per_s": 2.0, "lifetime_ps": 63, "percent_of_heat": 1.8}, {"branch": 3, "at": "q = (0, 0, 1/5)", "equivalent_wavevectors": 2, "frequency_cm-1": 9, "speed_km_per_s": 2.3, "lifetime_ps": 180, "percent_of_heat": 1.6}, {"branch": 1, "at": "q = (0, 1/17, 1/5)", "equivalent_wavevectors": 6, "frequency_cm-1": 7, "speed_km_per_s": 1.1, "lifetime_ps": 220, "percent_of_heat": 1.5}, {"branch": 1, "at": "q = (1/17, 1/17, 1/5)", "equivalent_wavevectors": 12, "frequency_cm-1": 13, "speed_km_per_s": 1.7, "lifetime_ps": 49, "percent_of_heat": 1.3}], "heat_capacity_weighted_anharmonic_linewidth_percent_of_frequency": 1.7, "cubic_forces_at_classical_thermal_displacements_percent_of_harmonic": 21, "four_phonon_percent_of_heat_carrying_phonons_scattering": 8, "tunnelling_percent_of_conductivity": 8}, "structure": {"cell": {"a": 4.537, "c": 18.151}, "sites": [["Sr", "2d", "1/3", "2/3", 0.1095], ["Bi", "2c", 0, 0, 0.3306], ["Te", "1a", 0, 0, 0], ["Te", "2d", "1/3", "2/3", 0.4201], ["Te", "2d", "1/3", "2/3", 0.78]], "relaxed_in": "r²SCAN+rVV10", "starting_structure": "a calculated one, made by putting other elements into a structure from the Materials Project or the Crystallography Open Database and relaxing it with the learned potential PET-OMat"}, "ground_state": {"method": "r²SCAN+rVV10", "program": "dft", "energy_above_hull_meV_per_atom": 36, "magnetic_order": "none"}, "notes_on_the_results": {"notes": ["The conductivity would be 10% higher without four-phonon scattering, and 3% lower in the relaxation-time approximation.", "Our own correction for the longest sound waves, which phono3py's mesh samples poorly, gives 7% of the conductivity.", "The grains' walls are taken to scatter every phonon. The conductivity in grains includes 0.14 W/(m K) of tunnelling, which was calculated again with the walls' scattering added to the modes' widths. The values by axis within one grain include tunnelling.", "Tunnelling isn't calculated again for the mean values without four-phonon scattering and with one isotope of each element, but is held at 0.13 W/(m K).", "By the fitted force constants, the lowest optical mode at Γ is 23 cm⁻¹, moving the atoms mostly perpendicular to c, with 65% of its kinetic energy on Bi and 33% on Te (23% on Te2); and the lowest mode of the waves that double the cell, at A, is 14 cm⁻¹, moving the atoms mostly perpendicular to c, with 48% of its kinetic energy on Te (20% on Te3 and 17% on Te2), 37% on Bi and 15% on Sr. Under 40 cm⁻¹ the fit can be off by tens of cm⁻¹, and can hide a weak instability. A mode can be low because its atoms are heavy, so these shares needn't show which atom is held most loosely.", "A separate calculation of its harmonic spectrum, by frozen waves, found no imaginary mode at its own wavevectors."]}, "run_times": {"this_property": ["Drawing of randomly displaced supercells: 1 s on 4 vCPUs (AMD EPYC).", "r²SCAN+rVV10 single point, 104 runs: from 7 s (36 atoms, 4 k-points) to 43 s (45 atoms, 20 k-points) on 16 vCPUs, summing to 24 min.", "r²SCAN DFPT permittivity and Born charges with their ground state (9 atoms, 98 k-points, 300-point k-mesh for the density and further k-points of its own for the field's response): 74 s on 16 vCPUs (AMD EPYC).", "phono3py and FourPhonon, phonon Boltzmann transport with three-phonon scattering and randomly sampled four-phonon processes, after a fit of force constants to given forces (9 atoms, 1,445 three-phonon q-points): 3.5 min on 16 vCPUs (AMD EPYC).", "Together these used 7.7 vCPU-hours."]}}